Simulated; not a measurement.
{"formula": "Cs2ThS3", "space_group": "C2/m", "property": "spin–orbit splittings at the band edges", "method": {"name": "r²SCAN with spin–orbit coupling", "program": "dft", "known_error": "In our tests on 11 semiconductors with no atom heavier than tellurium, r²SCAN's split-off energies were typically 5% under the measured ones (in Carrier and Wei, arXiv:cond-mat/0403409), while its gaps are usually too narrow, and its spin splittings have had only one test against measurement (Sakano et al., arXiv:1205.3005)."}, "notes": ["The bands, and so the gap, were made self-consistent with spin–orbit coupling, with no atom moved.", "The crystal has an inversion, which with time reversal keeps every level twofold, so no band's spins are split.", "Coordinates of k are in the reciprocal axes of the conventional cell.", "The remaining notes are on the crystal's structure and ground state.", "The gap in r²SCAN+rVV10 is typically 20 to 30% too narrow, by our tests."], "caution": "The crystal's structure or ground state is in some doubt; see the notes after the results.", "structure": {"cell": {"a": 7.647, "b": 13.172, "c": 8.45, "beta": 107.68}, "sites": [["Cs", "2a", 0, 0, 0], ["Cs", "2d", 0, 0.5, 0.5], ["Cs", "4g", 0, 0.3517, 0], ["Th", "4h", 0, 0.1679, 0.5], ["S", "4i", 0.1741, 0, 0.6895], ["S", "8j", 0.2355, 0.1967, 0.3026]], "relaxed_in": "r²SCAN+rVV10", "starting_structure": "a guess, made by putting other elements into another crystal's structure, and relaxing or resizing it with learned potentials"}, "values": {"r²SCAN_gap_without_the_coupling_eV": 3.06, "r²SCAN_gap_with_the_coupling_eV": 3.05, "valence_top_at": "Γ", "conduction_bottom_at": "zone-boundary point k = (0.5, 0.5, −0.5)", "valence_spin_splitting_meV": 0, "valence_spin_splitting_coefficient_α_eV_Å": 0, "conduction_spin_splitting_meV": 0, "conduction_spin_splitting_coefficient_α_eV_Å": 0}, "ground_state": {"method": "r²SCAN+rVV10", "program": "dft", "energy_above_hull_meV_per_atom": 0, "magnetic_order": "none"}, "notes_on_the_results": {"notes": ["Without the coupling, neither edge is a threefold level that lies clear of the other bands, so no split-off energy is given.", "The remaining notes are on the crystal's structure and ground state.", "Learned potentials relaxed some other structures of this formula and put them higher, and DFT didn't calculate them, so one may still be lower."]}, "run_times": {"this_property": ["r²SCAN single point, 2 runs (12 atoms): 9 s (3×3×3 k-mesh) and 17 s (100 k-points) on 4 vCPUs (Intel Xeon).", "r²SCAN single point with band energies (12 atoms, 3×3×3 k-mesh, bands at 73 k-points): 9 s on 16 vCPUs (Intel Xeon).", "r²SCAN single point with band energies (12 atoms, 3×3×3 k-mesh, bands at 28 k-points): 18 s on 4 vCPUs (Intel Xeon).", "r²SCAN+SOC single point with band energies (12 atoms, 3×3×3 k-mesh, with a search for the band edges over many further k-points): 16 s on 16 vCPUs (Intel Xeon).", "Together these used 9.6 vCPU-minutes."]}}